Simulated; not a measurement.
{"formula": "RbCaAs", "space_group": "P4/nmm", "property": "band gap under pressure", "method": {"name": "r²SCAN+rVV10, from cells of slightly less and more volume with the shape and atoms relaxed, at 0 K", "program": "dft", "known_error": "In our tests of r²SCAN on nine mostly stiff crystals without moments, the gap's dE/d ln V was on average 1.0 eV from the measured one and its dE/dP 7 meV per GPa, though a soft crystal's error per GPa can be many times that."}, "notes": ["The remaining notes are on the crystal's structure and ground state.", "The gap in r²SCAN+rVV10 is typically 20 to 30% too narrow, by our tests."], "structure": {"origin_choice": 2, "cell": {"a": 5.114, "c": 7.887}, "sites": [["Rb", "2c", 0.25, 0.25, 0.3733], ["Ca", "2a", 0.75, 0.25, 0], ["As", "2c", 0.25, 0.25, 0.8135]], "relaxed_in": "r²SCAN+rVV10", "starting_structure": "a calculated one from the Materials Project"}, "values": {"gap_slope_with_pressure_meV_per_GPa": 152, "gap_slope_with_log_volume_eV": -3.7, "least_direct_gap_slope_with_log_volume_eV": -3.12, "hydrostatic_bulk_modulus_GPa": 24.4}, "ground_state": {"method": "r²SCAN+rVV10", "program": "dft", "energy_above_hull_meV_per_atom": 0, "band_gap_eV": 1.87, "magnetic_order": "none"}, "notes_on_the_results": {"notes": ["With 2% less and more volume (steps of 0.02 in ln V), and the shape and atoms relaxed, the pressure changes by +0.51 and −0.47 GPa, which is a bulk modulus of 24.4 GPa. Each 1% of volume changes a by 0.34% and c by 0.33%.", "The r²SCAN+rVV10 gap changes by +75 meV when squeezed and by −73 meV when stretched, so dE/d ln V is −3.70 eV and dE/dP is 151.8 meV per GPa.", "The least direct gap changes by +64 meV when squeezed and by −61 meV when stretched, so its dE/d ln V is −3.12 eV and its dE/dP is 128.2 meV per GPa."]}, "run_times": {"this_property": ["r²SCAN+rVV10 relaxation in a fixed cell, 5 runs (6 atoms, 192 k-points): from 9 s (1 step) to 17 s (4 steps) on 4 vCPUs (Intel Xeon), summing to 65 s.", "r²SCAN+rVV10 single point with band energies, 3 runs (6 atoms, 75 k-points): from 13 s (bands at 29 k-points) to 13 s (bands at 30 k-points) on 4 vCPUs (Intel Xeon), summing to 39 s.", "Together these used 6.9 vCPU-minutes."]}}